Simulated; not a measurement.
{"formula": "TlAcSnCl6", "space_group": "P4_2nm", "property": "relaxed structure and formation energy", "method": {"name": "r²SCAN+rVV10", "program": "our DFT code", "known_error": "On compounds with a large volume per atom in our tests, it missed measured formation enthalpies by 0.06 eV per atom and volumes by 1.7% on average."}, "notes": ["A learned potential took the relaxation's first steps, and DFT finished it. No distortion of lower symmetry was looked for, except any that an order of spins or orbitals brings, so the crystal may be unstable against one.", "The values with spin–orbit coupling rest on a further run, with no atom moved. All the others leave it out. In our tests on six compounds, our DFT code and VASP differed by 0.01 eV per atom on average in the coupling's effect on the formation energy.", "The hull is built from a list of measured and predicted phases of these elements, in the same method. Most of those were relaxed by a learned potential and then loosely by DFT, which in a few left the potential's cell as it was.", "Without spin–orbit coupling, which lowers free atoms of Tl, Pb, Bi and Po, the cohesive energy is too high.", "A label such as Cl1 counts that element's sites, in the structure's order.", "The formation energy is relative to hcp Tl, fcc Ac, grey Sn and Cl₂ molecules.", "Our list of phases has no other structure of this formula, so none was compared.", "Actinium has no stable isotope, so this crystal is radioactive.", "Without spin–orbit coupling, the gap in r²SCAN+rVV10 of a halide of Tl or Pb is typically about 10% too narrow.", "With spin–orbit coupling a gap in r²SCAN+rVV10 is usually too narrow, so it needn't be nearer the real one than the gap without."], "structure": {"cell": {"a": 6.867, "c": 13.483}, "sites": [["Tl", "2a", 0, 0, 0], ["Ac", "2a", 0, 0, 0.333], ["Sn", "2a", 0, 0, 0.6663], ["Cl", "4c", 0.1822, 0.1822, 0.5034], ["Cl", "4c", 0.2087, 0.2087, 0.1802], ["Cl", "4c", 0.2044, 0.2044, 0.819]], "relaxed_in": "r²SCAN+rVV10", "before_relaxation": {"source": "a calculated one from the Alexandria database", "space_group": "P4_2nm", "cell": {"a": 6.992, "c": 13.587}, "sites": [["Tl", "2a", 0, 0, 0], ["Ac", "2a", 0, 0, 0.3329], ["Sn", "2a", 0, 0, 0.6668], ["Cl", "4c", 0.1792, 0.1792, 0.503], ["Cl", "4c", 0.2085, 0.2085, 0.1829], ["Cl", "4c", 0.208, 0.208, 0.8186]]}}, "values": {"formation_energy_eV_per_atom": -1.864, "energy_above_hull_meV_per_atom": 139, "cohesive_energy_eV_per_atom": 3.81, "band_gap_eV": 3.78, "gap_is_direct": true, "least_direct_gap_eV": 3.78, "density_g_per_cm3": 3.98, "volume_Å3_per_atom": 35.32, "magnetic_order": "none", "formation_energy_with_spin_orbit_eV_per_atom": -1.838, "band_gap_with_spin_orbit_eV": 3.57, "least_direct_gap_with_spin_orbit_eV": 3.68, "dimensions_of_bonding": 3, "is_polar": true, "nearest_neighbours_Å": {"Sn–Cl": 2.82, "Ac–Cl": 2.88, "Tl–Cl": 3.09}, "neighbours": {"Tl": "6 Cl (2 at 3.09, 2 at 3.15 and 2 at 3.16 Å) [TlCl₆ octahedron, angles 78 to 101°]", "Ac": "6 Cl (2 at 2.88, 2 at 2.89 and 2 at 2.90 Å) [AcCl₆ octahedron, angles 75 to 98°]", "Sn": "6 Cl (2 at 2.82, 2 at 2.84 and 2 at 2.86 Å) [SnCl₆ octahedron, angles 78 to 97°]", "Cl1": "1 Sn at 2.82 Å, 1 Ac at 2.90 Å and 1 Tl at 3.09 Å", "Cl2": "1 Sn at 2.84 Å, 1 Ac at 2.89 Å and 1 Tl at 3.16 Å", "Cl3": "1 Sn at 2.86 Å, 1 Ac at 2.88 Å and 1 Tl at 3.15 Å"}, "lowest_mixture_of_other_formulas": [{"formula": "AcCl3", "space_group": "P6_3/m", "share_of_atoms": 0.444, "formation_energy_eV_per_atom": -2.962, "structure_is_from": "the Materials Project"}, {"formula": "TlSn2Cl5", "space_group": "I4/mcm", "share_of_atoms": 0.356, "formation_energy_eV_per_atom": -1.239, "structure_is_by_analogy": true}, {"formula": "Tl3SnCl5", "space_group": "P4_1", "share_of_atoms": 0.2, "formation_energy_eV_per_atom": -1.229, "structure_is_by_analogy": true}], "energy_above_that_mixture_meV_per_atom": 139}, "notes_on_the_results": {"notes": ["Through its 6 Cl, Tl shares edges with 1 Ac and 1 Sn, and corners with 4 Ac and 4 Sn. Through its 6 Cl, Ac shares edges with 1 Tl and 1 Sn, and corners with 4 Tl and 4 Sn. Through its 6 Cl, Sn shares edges with 1 Tl and 1 Ac, and corners with 4 Tl and 4 Ac.", "No moments survive from a start with parallel spins.", "The band gap is direct, at Γ."]}, "run_times": {"relaxation_and_ground_state": ["The learned potential PET-MAD, first guess at the structure, which DFT may not use (18 atoms): 11 s on 4 vCPUs (AMD EPYC).", "Our DFT code, r²SCAN+rVV10 single point, 2 runs (18 atoms): 77 s (8 k-points) and 2.9 min (16 k-points, spin-polarised) on 4 vCPUs (Intel Xeon).", "Our DFT code, r²SCAN+rVV10 relaxation, 2 runs (18 atoms): 64 s (64 k-points, 2 steps) and 2.8 min (16 k-points, 10 steps) on 16 vCPUs (Intel Xeon).", "Our DFT code, r²SCAN+rVV10 single point with band energies (18 atoms, 16 k-points, bands at 30 k-points): 47 s on 16 vCPUs (Intel Xeon).", "Our DFT code, r²SCAN+rVV10 single point with band energies, 3 runs (18 atoms, 16 k-points): from 1.9 min (bands at 7 k-points) to 2.0 min (bands at 10 k-points) on 4 vCPUs (Intel Xeon), summing to 5.9 min.", "Our DFT code, r²SCAN+rVV10+SOC single point with band energies, 2 runs (18 atoms, 8 k-points): 2.9 min (bands at 11 k-points) and 29 min (with a search for the band edges over many further k-points) on 16 vCPUs (Intel Xeon).", "Together these used 10 vCPU-hours."]}}